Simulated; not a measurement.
{"formula": "Sc3RuZn8", "space_group": "P3m1", "property": "orbital make-up of the electronic states", "method": {"name": "r²SCAN, with Löwdin's projections of the states", "program": "our DFT code", "known_error": "In our tests on 61 crystals, our DFT code and VASP agreed within 0.05 eV on a centre and 1 point on a share nine times in ten, but another choice of orbitals often changes a share by 10 to 60% of itself, and typically moves a centre by 0.1 eV, or by 0.3 for an early metal's d and 0.7 for a metal's p."}, "notes": ["Our DFT code projects the states on free atoms' orbitals, made orthogonal by Löwdin's method, and our own script averages over energy, so counts and shares are approximate.", "A shell's centre is the mean energy of the middle 80% of its filled states, over all its element's atoms, and its marks are the means around their 10% and 90% points. Its count includes its share of the bonds, so a formally empty shell has one too.", "In our tests against measurement (in arXiv:1505.05245 and arXiv:2007.11150), r²SCAN put the d states of Zn and Cd 1.6 to 3.2 eV too high.", "Energies are from the Fermi level, and states are counted down to −12 eV, or −17 for Sc 3d and Zn 3d. A shell may have gaps between its marks, so its centre is a mean and needn't be a level. Weight in a distant band can pull a mark far out, and the centre too.", "Densities of states are of both spins, and are converged to about 5%, except beside narrow peaks and in dips. Those at the Fermi level are averaged over about 0.1 eV, so beside a steep edge they take in its tail.", "The rest of the states lies in shells that aren't named, such as most elements' outer s, or in no orbital, as between the atoms. Most metals' empty p shells aren't projected on, so their neighbours' counts and shares take in part of that weight.", "The d shell of Sc is wide enough to take in part of the neighbours' states, so its weight in the filled states and at the Fermi level can be too high."], "values": {"filled_shells": {"Sc 3d": {"electrons_per_atom": 2.2, "centre_eV": -1.61, "lower_mark_eV": -5.6, "upper_mark_eV": -0.2}, "Ru 4d": {"electrons_per_atom": 7.8, "centre_eV": -1.59, "lower_mark_eV": -3.4, "upper_mark_eV": -0.6}, "Zn 3d": {"electrons_per_atom": 9.9, "centre_eV": -7.48, "lower_mark_eV": -8.1, "upper_mark_eV": -6.9}}, "states_at_the_fermi_level_per_eV_per_atom": 0.55, "mean_states_per_eV_per_atom_in_ranges_from_the_fermi_level": {"−1.5 to 0 eV": 0.67, "−0.3 to 0 eV": 0.56, "0 to 0.3 eV": 0.4, "0 to 1.5 eV": 0.42}, "shares_at_the_fermi_level_percent": {"Sc 3d": 45, "Ru 4d": 18, "Zn 3d": 2, "the rest": 35}, "states_at_the_fermi_level_per_eV_per_atom_of_its_element": {"Sc 3d": 0.99, "Ru 4d": 1.18, "Zn 3d": 0.014}}, "structure": {"cell": {"a": 5.072, "c": 8.351}, "sites": [["Sc", "1a", 0, 0, 0], ["Sc", "1a", 0, 0, 0.3771], ["Sc", "1b", "1/3", "2/3", 0.5464], ["Ru", "1b", "1/3", "2/3", 0.8657], ["Zn", "1c", "2/3", "1/3", 0.4523], ["Zn", "1c", "2/3", "1/3", 0.9465], ["Zn", "3d", 0.4957, 0.5043, 0.1925], ["Zn", "3d", 0.8366, 0.1634, 0.7067]], "relaxed_in": "r²SCAN", "starting_structure": "a calculated one from the Alexandria database"}, "ground_state": {"method": "r²SCAN", "program": "our DFT code", "energy_above_hull_meV_per_atom": 29, "magnetic_order": "none"}, "notes_on_the_results": {"notes": ["Within 1.5 eV of the Fermi level the density of states, per eV and atom and averaged over about 0.1 eV, is highest (0.97) at −1.35 eV. It stays above half of that from −2.03 to +0.08 eV, which reaches beyond those 1.5 eV. Within 1.5 eV of the Fermi level it is lowest (0.11) at +1.30 eV."]}, "run_times": {"this_property": ["Our DFT code, r²SCAN single point with density of states (12 atoms, 320 k-points, 1,800-point k-mesh for the density of states): 33 s on 16 vCPUs (AMD EPYC)."]}}